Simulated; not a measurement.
{"formula": "LiMoO2", "space_group": "R-3m", "property": "orbital make-up of the electronic states", "method": {"name": "r²SCAN+U (U = 2.7 eV on Mo), with Löwdin's projections of the states", "program": "our DFT code", "known_error": "In our tests on eleven compounds of Cr to Ni, VASP's U, which acts on other orbitals than our DFT code's, gave the d states 1 to 9 points more of the valence edge, in one made the lowest empty state another band's, and moved the d states' centre up by up to 0.4 eV and the anion's p down by up to 0.6 in the five where those were compared, while another choice of orbitals often changes a share by 10 to 60% of itself."}, "notes": ["Our DFT code projects the states on free atoms' orbitals, made orthogonal by Löwdin's method, and our own script averages over energy, so counts and shares are approximate.", "A shell's centre is the mean energy of the middle 80% of its filled states, over all its element's atoms, and its marks are the means around their 10% and 90% points. Its count includes its share of the bonds, so a formally empty shell has one too.", "What a shell has below the lowest energy that is counted, as in the 2s bands of N, O and F, is left out, so its count can be short.", "Energies are from the valence-band top, and states are counted down to −12 eV. A shell may have gaps between its marks, so its centre is a mean and needn't be a level. Weight in a distant band can pull a mark far out, and the centre too.", "The U lowers the filled states of the shell that it acts on and raises the empty ones, so these figures depend on its size.", "The shares of the highest filled and the lowest empty state are means over any states that are degenerate with them. Those within 0.3 eV can differ, since a flatter band nearby can outweigh that state.", "The rest of the states lies in shells that aren't named, such as most elements' outer s, or in no orbital, as between the atoms. Most metals' empty p shells aren't projected on, so their neighbours' counts and shares take in part of that weight.", "The remaining notes are on the crystal's structure and ground state.", "The gap in r²SCAN+U may be too narrow, but a U on Mo or W can also open a gap in a crystal that is really a metal.", "r²SCAN+U can choose the wrong magnetic order, or give one to a crystal that really has none."], "caution": "The crystal's structure or ground state is in some doubt; see the notes after the results.", "structure": {"cell": {"a": 3.057, "c": 15.054}, "sites": [["Li", "3a", 0, 0, 0], ["Mo", "3b", 0, 0, 0.5], ["O", "6c", 0, 0, 0.2474]], "relaxed_in": "r²SCAN+U (U = 2.7 eV on Mo)", "starting_structure": "a calculated one from the Materials Project"}, "values": {"filled_shells": {"Mo 4d": {"electrons_per_atom": 4.2, "centre_eV": -3.09, "lower_mark_eV": -6.2, "upper_mark_eV": -0.3}, "O 2p": {"electrons_per_atom": 5.1, "centre_eV": -4.05, "lower_mark_eV": -5.8, "upper_mark_eV": -1.7}}, "shares_within_0.3_eV_of_the_valence_band_top_percent": {"Mo 4d": 61, "O 2p": 36, "the rest": 3}, "shares_within_0.3_eV_of_the_conduction_band_bottom_percent": {"Mo 4d": 85, "O 2p": 12, "the rest": 3}, "shares_of_the_highest_filled_state_percent": {"Mo 4d": 55, "O 2p": 43, "the rest": 2}, "shares_of_the_lowest_empty_state_percent": {"Mo 4d": 81, "O 2p": 12, "the rest": 7}}, "ground_state": {"method": "r²SCAN+U", "program": "our DFT code", "energy_above_hull_meV_per_atom": 0, "magnetic_order": "antiferromagnetic"}, "notes_on_the_results": {"notes": ["The remaining notes are on the crystal's structure and ground state.", "The lowest calculated mixture of competing phases rests on the fitted energy of Mo, with which that metal's compounds are usually off by 0.1 eV for each of its atoms, and seldom by over 0.3. Alloys and other metal-rich compounds of Mo are left out in r²SCAN+U, and one of them might lower the mixture.", "In its magnetic order, a distortion strains the crystal by up to 1.1% and shifts atoms by up to 0.08 Å, which is averaged out in the structure that is given.", "A U works against bonds between atoms of Mo or W, and favours moments in their place: in our tests with r²SCAN, it removed the pairs of MoO₂'s measured structure, and took the real La₂Mo₂O₇ from 9 to 67 meV per atom above the hull. Here such atoms have moments and lie near enough to bond, so those moments, the structure and any gap may be false, and the crystal may seem more stable than it is."]}, "run_times": {"this_property": ["Our DFT code, r²SCAN+U single point with density of states (16 atoms, 100 k-points, 1,089-point k-mesh for the density of states, spin-polarised): 48 s on 16 vCPUs (AMD EPYC)."]}}